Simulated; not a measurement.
{"formula": "SrSe2F10", "space_group": "C2/c", "property": "spin–orbit splittings at the band edges", "method": {"name": "r²SCAN with spin–orbit coupling", "program": "dft", "known_error": "In our tests on 11 semiconductors with no atom heavier than tellurium, r²SCAN's split-off energies were typically 5% under the measured ones (in Carrier and Wei, arXiv:cond-mat/0403409), while its gaps are usually too narrow, and its spin splittings have had only one test against measurement (Sakano et al., arXiv:1205.3005)."}, "notes": ["The bands, and so the gap, were made self-consistent with spin–orbit coupling, with no atom moved.", "The crystal has an inversion, which with time reversal keeps every level twofold, so no band's spins are split.", "Coordinates of k are in the reciprocal axes of the conventional cell.", "The remaining notes are on the crystal's structure and ground state.", "The gap of a halide in r²SCAN+rVV10 is typically 25 to 35% too narrow, by our tests."], "structure": {"cell": {"a": 16.661, "b": 4.523, "c": 9.712, "beta": 112.51}, "sites": [["Sr", "4e", 0, 0.0637, 0.25], ["Se", "8f", 0.1533, 0.4407, 0.5654], ["F", "8f", 0.0574, 0.2486, 0.5477], ["F", "8f", 0.0719, 0.4187, 0.8693], ["F", "8f", 0.1092, 0.2809, 0.1559], ["F", "8f", 0.1661, 0.108, 0.462], ["F", "8f", 0.1996, 0.2537, 0.7385]], "relaxed_in": "r²SCAN+rVV10", "starting_structure": "a guess, made by putting other elements into a known structure and scaling its cell"}, "values": {"r²SCAN_gap_without_the_coupling_eV": 5.27, "r²SCAN_gap_with_the_coupling_eV": 5.25, "valence_top_at": "Γ", "conduction_bottom_at": "near k = (0.98, 0.31, 0)", "valence_spin_splitting_meV": 0, "valence_spin_splitting_coefficient_α_eV_Å": 0, "conduction_spin_splitting_meV": 0, "conduction_spin_splitting_coefficient_α_eV_Å": 0}, "ground_state": {"method": "r²SCAN+rVV10", "program": "dft", "energy_above_hull_meV_per_atom": 0, "magnetic_order": "none"}, "notes_on_the_results": {"notes": ["Without the coupling, neither edge is a threefold level that lies clear of the other bands, so no split-off energy is given."]}, "run_times": {"this_property": ["r²SCAN single point (26 atoms, 36 k-points): 13 s on 4 vCPUs (AMD EPYC).", "r²SCAN single point (26 atoms, 108 k-points): 10 s on 16 vCPUs (AMD EPYC).", "r²SCAN single point with band energies, 3 runs (26 atoms, 36 k-points): from 7 s (bands at 15 k-points) to 15 s (bands at 49 k-points) on 16 vCPUs (AMD EPYC), summing to 36 s.", "r²SCAN+SOC single point with band energies (26 atoms, 36 k-points, with a search for the band edges over many further k-points): 24 s on 16 vCPUs (AMD EPYC).", "Together these used 20 vCPU-minutes."]}}